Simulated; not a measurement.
{"material": "amorphous In₇₅Hf₂₅ oxide", "nominal_atomic_percent": {"Hf": 9.52, "In": 28.57, "O": 61.9}, "how_its_cells_were_made": "The learned potential PET-MAD-S 1.6 cooled 6 melts of about 98 atoms (starting temperature 3900 to 4400 K) at 85 to 290 K/ps, with its pressure corrected to DFT's, to 45% of their starting temperature, and then to 300 K in a few ps. VASP, in r²SCAN+rVV10 without spin, then relaxed each glass's atoms and volume at 0 K. Springs kept the hot anions from pairing. So fast a quench leaves more disorder than a real glass has, and the composition may really crystallise or unmix.", "cells": 6, "density": {"method": "The volume that VASP's r²SCAN+rVV10 gave after the learned potential's quench.", "known_error": "It was 4% from the measured density (root mean square) in 45 oxide glasses and dense films.", "g_per_cm3": 7.56}, "thermal_conductivity": {"method": "Calculated by the harmonic theory of Allen and Feldman, in r²SCAN+rVV10 without spin, by our plane-wave PAW DFT code. That relaxed each cell's atoms again at its volume, to 0.003 eV/Å, and found its force constants by perturbation theory, at 500 eV and Γ. They were interpolated to 4×4×4 wavevectors, with the long-ranged forces of the Born charges. A mode's diffusivity sums its couplings to the others by the heat flux, and we gave that sum's delta function a Gaussian's standard deviation of 1 meV, which is four spacings of the lower half of the modes. The modes have Bose–Einstein statistics, and the structure is frozen at every temperature. Anharmonicity, the long free paths of sound waves, any electrons' heat and a film's interfaces are left out.", "known_error": "It usually reads low, and it failed its check on films. For about 55 bulk oxide glasses at room temperature, it gave a median 0.8 of the measured value, and 0.65 to 1.1 for eight in ten. About a quarter of those were measured as diffusivities, which we multiplied by our own heat capacities. For 19 oxide and nitride films the median was 0.8 too, but that range was 0.5 to 1.6, and it predicted the changes between one laboratory's films no better than assuming none. In–Zn and In–Ga–Zn oxides read 0.45 to 0.75, and no oxide of Hf or Zr could be checked. Other temperatures are nearly unchecked, and the cold values can be much lower still, as Si₃N₄'s was at 100 K.", "numerical_tests": "In tests on three to fourteen oxide cells each, other k-points, a higher cutoff or HSE06 moved the value at 300 K by under 2%. Twice the atoms moved Al₂O₃'s by 2%, and SiO₂'s by −1 ± 8%. VASP's force constants, with our own sum, agreed within 3% in two cells.", "cautions": ["Some of these results are doubtful; see the notes after them."], "at_300_k_w_per_m_k": 0.793, "its_standard_error_over_the_cells": 0.01, "by_cell_at_300_k_w_per_m_k": {"1": 0.81, "2": 0.811, "3": 0.815, "4": 0.766, "5": 0.795, "6": 0.761}, "thermal_diffusivity_at_300_k_mm2_per_s": 0.318, "by_temperature_w_per_m_k": {"100 K": 0.437, "150 K": 0.577, "200 K": 0.676, "250 K": 0.745, "300 K": 0.793, "400 K": 0.851, "500 K": 0.882, "600 K": 0.9}, "notes_on_the_results": {"cautions": ["In cell 5, the Bragg reflections are near or over our limit for a glass, so there may be some crystalline order."]}}, "minimum_thermal_conductivity": {"method": "Cahill and Pohl's formula, for comparison, with the speeds of sound from Voigt's averages of VASP's r²SCAN+rVV10 elastic constants. For those a learned potential proposed how the ions follow a strain.", "known_error": "For about 75 oxides and nitrides, the value at 300 K was a median 1.0 times the measured one, and 0.7 to 1.6 for eight in ten. Such cells' Young's moduli average about a fifth under the measured ones, so the speeds are probably a tenth low.", "longitudinal_and_transverse_speeds_km_per_s": [4.66, 2.3], "at_300_k_w_per_m_k": 0.84, "at_high_temperature_w_per_m_k": 0.93}, "thermodynamics": {"method": "Our harmonic sums over the same r²SCAN+rVV10 modes of our DFT code, at constant volume.", "known_error": "They weren't checked against measurements. They leave out anharmonicity, expansion, the glass transition and the configurational entropy.", "heat_capacity_j_per_g_k": {"100 K": 0.151, "150 K": 0.217, "200 K": 0.267, "250 K": 0.304, "300 K": 0.33, "400 K": 0.362, "500 K": 0.38, "600 K": 0.391}, "vibrational_entropy_at_300_k_j_per_k_and_mole_of_atoms": 22.3, "zero_point_energy_mev_per_atom": 61.2}, "vibrations": {"method": "Our sums over the same harmonic r²SCAN+rVV10 modes and Allen–Feldman diffusivities of our DFT code, with the cells pooled. A participation ratio is 1 where all atoms share a mode's energy equally.", "known_error": "They weren't checked against measurements. In four cells of various glasses, VASP's wavenumbers agreed within about 5 cm⁻¹ (root mean square). So small a cell describes the lowest band poorly, and overstates a localised mode's participation ratio.", "columns": ["per cent of the modes", "their mean diffusivity in mm²/s", "per cent of the conductivity at 300 K", "their mean participation ratio at Γ", "per cent of the infrared intensity at Γ, by the Born charges of every cell"], "by_wavenumber_per_cm": {"0 to 50": [2.2, 0.717, 6.4, 0.21, 0.2], "50 to 100": [10.2, 0.444, 17.8, 0.28, 1.2], "100 to 150": [11.8, 0.404, 18.4, 0.31, 2.4], "150 to 200": [10.1, 0.357, 13.6, 0.35, 4.9], "200 to 250": [8.4, 0.24, 7.3, 0.36, 7.4], "250 to 300": [6.6, 0.215, 4.9, 0.32, 10.3], "300 to 350": [6.7, 0.245, 5.4, 0.29, 12.5], "350 to 400": [6.6, 0.272, 5.5, 0.27, 15.7], "400 to 450": [6.9, 0.281, 5.5, 0.29, 14.7], "450 to 500": [6.9, 0.277, 5.0, 0.29, 10.9], "500 to 550": [6.4, 0.251, 3.9, 0.27, 7.1], "550 to 600": [6.0, 0.23, 3.0, 0.24, 5.0], "600 to 650": [4.9, 0.211, 2.0, 0.21, 3.3], "650 to 700": [3.2, 0.158, 0.9, 0.13, 2.2], "700 to 750": [2.2, 0.084, 0.3, 0.08, 1.5], "750 to 800": [0.7, 0.036, 0.0, 0.04, 0.5], "800 to 850": [0.1, 0.011, 0.0, 0.03, 0.1]}}, "dielectric_response": {"method": "Perturbation theory in r²SCAN+rVV10 by our DFT code, on a shifted 2×2×2 mesh, with the ions' part from the harmonic modes at Γ. One soft mode can dominate that part in a cell, so these are medians over every cell.", "known_error": "These weren't themselves checked against measurements. In 356 oxide cells both constants were a median 2% above those of a method in VASP, whose static constant erred by about 25% against measured oxides. That one was 1.6 to 1.8 times too high for five of nine films with much La or Zr, and only 0.4 to 0.6 of the four highest measured constants, those of Nb₂O₅, SrTa₂O₆, LaLuO₃ and a bismuth borate.", "electronic_dielectric_constant": 4.4, "static_dielectric_constant": 17.8, "mean_born_charges_e": {"Hf": 4.9, "In": 3.31, "O": -2.28}}, "notes_on_the_results": {"remarks": ["1 of the 6 melts showed Bragg peaks at first, and ended amorphous only when cooled again, faster."]}, "run_times": ["r²SCAN+rVV10 relaxation, perturbation theory with a field and Allen–Feldman sums in our DFT code, 6 runs (97 to 100 atoms): 606 to 781 s each on 16 vCPUs (AMD EPYC)."]}